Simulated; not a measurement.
{"film": "MoSi2", "face": "tetragonal MoSi₂(110)", "precursor": "Mo(PF3)6", "co_reactants": ["SiCl4", "H2"], "about": "A calculated cycle of thermal atomic layer deposition (ALD), in growth on one face of the film itself, so it says nothing of nucleation on another material. Its values are calculated, and use a measurement only where they say so. The precursor and the process may never have been tried, and volatility wasn't calculated. * marks an adsorbed species, (g) a gas and (s) a solid. Formulas show which atoms are joined, and no multiple bonds.", "caveat": "In rev-vdW-DF2's tests of this slab with Cl, CO and an adatom, a finer k-mesh than the energies' moved an energy of adsorption by up to 0.005 eV (0.2%), a wider cell (where the site was the same) by 0.007 eV (0.3%), and more held layers by 0.04 eV (2.1%), where the percentages are of those energies' mean size. The film is taken to be this form of the crystal, though it may grow in another, or be amorphous.", "series": ["Thermal ALD on tetragonal MoSi₂(110) with SiCl4 and then H2, in which the metal's precursor changes", "Thermal ALD on tetragonal MoSi₂(110) from Mo(PF3)6, in which the co-reactant changes", "Thermal ALD from Mo(PF3)6 and SiCl4 and then H2, in which the film or its face changes"], "conditions": "Mo(PF3)6 at 10 Pa for 2 s, then SiCl4 at 100 Pa for 10 s, then H2 at 100 Pa for 10 s, each followed by 5 s in vacuum.", "method": {"slab": "The slab was cut from the crystal at rev-vdW-DF2's lattice (a = 3.215, c = 7.867 Å), and is 6.8 Å thick, with its lowest 50% of atoms held and Mo and Si outermost. In rev-vdW-DF2 its surface energy is 8% above that of the lowest face that was tried, (112), at chemical potentials midway between those of the film's equilibria with its two neighbouring solids.", "dft": "Plane-wave PAW DFT in our DFT code. Each adsorbed fragment and each step was calculated alone on a slab about 11 to 14 Å wide. Learned potentials proposed poses and paths, and rev-vdW-DF2 gave the structures and the adsorbates' harmonic vibrations. r²SCAN+rVV10, optB88-vdW and RPBE are single points on those. optB88-vdW is close kin to rev-vdW-DF2, so their agreement shows little. RPBE has no dispersion, and can leave a molecule unbound on those structures, which acts as a false barrier to its landing, so its kinetics means little for bulky precursors.", "network": "The steps were listed by rule: the loss of each ligand, the scissions of small fragments, chosen transfers of H and of ligands, and the ways to volatile products. A step outside that list may be faster. A metal complex or silane that any of our cycles doses is taken only in the pose in which it lands, even where a step makes it on the face. Some have a form that is lower by 0.2 to about 2 eV, so such a step can be far too slow.", "rates": "Harmonic transition-state theory, on the adsorbates' own modes less a saddle's lowest, with those under 50 cm⁻¹ raised to that, and ideal gases with their full entropy. There's no tunnelling, and equivalent paths count once. Diffusion and a molecule's landing in its adsorbed state are assumed to have no barrier. An atom joins or leaves a solid, with no barrier, as a bare adatom. On a flat face a lone one usually lies well above the solid, so the last ligand may leave more easily at a real step or island. A metal atom can also do so with one of the face's O, as at a kink, and in a further run with one halogen. Either can give etching, which may or may not be real. Where DFT's layers of a compound film's own elements, or of Al or Zn, gather into islands, atoms also pass straight between those and the solids, which can speed etching as well as growth, though a step's values are a lone adatom's. Other atoms first have to leave theirs.", "simulation": "Our own mean-field rate equations, with 15 sites a nm² and nothing fitted to measurements, ran from the clean face for up to 100 cycles. Residues can go on building up for thousands, so even a growth that isn't marked as still changing may later fall, or stop. By-products never return, one with a metal, Si or B but no C or H leaves no faster than its vapour pressure in that functional allows (where it isn't also a reactant, and the calculated solids and 100 Pa of O2 can make it up; RPBE's is often many powers of ten above the others', and can give false etching), and the face keeps its structure. In a cycle, residues stay on top and block the face, and a solid that their chemical potentials favour is only noted. The precursor was also run by itself, on the steps that all its cycles on this face share, and once more with its metal's carbides, nitrides, oxides and phosphides free to grow and one atomic layer of the film within reach. Any carbon of its own can also become graphite, with no barrier, in a third such run, and in no other. In those three its own O, and its N except on a nitride, are crowded as its other fragments are. No other solid has a surface of its own, so the model can miss the growth of an oxide that ends a real window. The cycles ended sooner only where they repeated exactly, or were very slow to integrate. Any others are marked as still changing if their deposit varied by over 5% plus 0.005 atoms a nm² in the last 30, unless they swing. A swing's mean can depend on the time steps. The metal and each calculated compound of the film's two elements can grow, with no barrier to nucleation or to mixing, though a bare metal atom reaches a compound only through its pure solid, and one atomic layer of the earlier film can react in each cycle, or in the whole of a reactant's run by itself. Many windows rest on that depth. Si or B that nothing takes up stays adsorbed, so its dose limits itself by assumption. Bare foreign adatoms that are under 1e-20 a site name no solid, unless the face also holds islands of them, or bare carbon chains.", "crowding": "A fragment's binding weakens as in DFT's layers of it, or of one with the same two or more atoms other than H, and steeply beyond the densest, which a small cell can make too sharp for a large ligand. Any other, and NH3, is raised by the layer's spreading pressure times its van der Waals footprint, and if it's volatile by at most its binding. Any attraction in DFT's layers is left out, unless single atoms gather into islands. A gas with a calculated vapour pressure counts as volatile above 1e-4 Pa, a sharp switch that can itself start or stop the growth. Only this cycle's own layers lend their curves, so another cycle on this face may crowd the same fragment differently. A molecule that may lie on top of the layer takes almost no room, so one that evaporates slowly can pile up past a layer. A metal complex's saddle is raised as its reactants are, and any other by the mean of its two sides. There are no hydrogen bonds between unlike species, so NH3 and H2O are hindered too much. In 5678 of our rev-vdW-DF2 calculations of a fragment or a saddle in a layer of another, made after this rule was chosen, the mean rise was 0.52 eV, and 0.80 eV by this rule, whose mean error was 0.50 eV (77% of the rises' mean size). 40% of those layers were of O, CO, Cl or F, and 75% on pure metals. A full layer can jam, since a step's products need their whole size in it, which can give a false lack of growth. Growth can be very sensitive to those sizes: making one residue 7% smaller cut one cycle's a hundredfold, and giving fragments that differ only in H their own sizes, in place of one, moved some onsets by over 200 K, in several functionals alike. The model also assumes that H crowds only H, that bare metal atoms crowd only each other, that a co-reactant's own O, N, halogen, Si, B, Al or Zn species crowd only each other (but for O beside a halide or oxide precursor), and that all the rest crowd each other. In DFT's layers those groups do crowd each other. The assumption stands in for a real layer's defects and for reactions on top of it, so the groups' amounts can add up to more than a real face holds. One further run has a single group."}, "checks_against_measurements": ["This model missed our pass mark against published processes (70% of each outcome right, and temperatures within 50 K, better than guessing their median and 75% in order). So did an earlier version, whose cases guided its changes. It ran at its own doses, on flat faces, and is fitted to no case, but wasn't built blind to any. Growth counted, self-limited or not, at any temperature that the paper tried, unless one foreign solid stayed favoured. The figures are rev-vdW-DF2's. Its new cases are too few for a pass. Of 6 processes that grew the metal, it grew it in 3, but all of those are just old cases with one more dose. In 6 that grew an oxide or a nitride, it grew no metal, but nothing else either. For 7 precursors, its temperatures of decomposition were a mean 219 K from the published ones (42% of the absolute temperature; +162 K with its sign), or 120 K (23%; +40 K) if their carbon can become graphite, against 85 K for guessing their median. Many of the published ones are only upper bounds, and one is disputed. On the old cases, which are no test of the changes, it grew the metal in 19 of the 24 that did (RPBE in 4, and rev-vdW-DF2 in 2 if every adsorbate crowds every other), and wrongly in 3 of the 11 that didn't. It was off by 78 K (16%; +58 K) in 18 lowest reported temperatures of growth, against 47 K for guessing, and by 267 K (50%; +255 K) in 8 of decomposition, or 126 K (24%; +37 K) with graphite, against 86 K. Temperatures outside 50 to 650 °C count as those ends, and without graphite 9 of the 15 precursors didn't decompose below 650 °C. Most of the processes that grew the metal burn the ligands of Ru, Rh or Ir, and none confirms the model's growth from a chloride, or of a silicide or an aluminide.", "The model also missed our pass mark on published processes for Co, Cu, Ni, Pt, W and four nitrides, with no silicide or aluminide among them. They were listed beforehand, but the model was then changed after runs on closely related cycles, and a few weren't calculated. In rev-vdW-DF2 it grew the metal in 13 of 15 that did (7 if every adsorbate crowds every other, and 4 in RPBE), though two of those were only a Cu precursor's own decomposition. The count stayed at 13 until more of nitrogen's steps were added, which made it 14, but that came after these results had been seen, so the gain is no test. It grew the metal in just 2 of 12 more that had been set aside as poorer tests. It grew a conducting nitride in 2 of 10 that did, and only from 450 °C. Of 28 that gave an oxide, another nitride or nothing, it wrongly grew the conductor in 11 (4 with that crowding), and nothing in 14. With O₂ or O₃ as the only co-reactant, all 12 processes of Co, Cu, Ni and W really gave oxides, but it gave the metal in 7. It was off by a mean 122 K (23% of the absolute temperature; +89 K with its sign) in 11 lowest reported temperatures of growth, most of all on the nitrides, against 79 K for guessing their median. In 11 temperatures of decomposition, many only bounds and none on Cu or Ni, it was off by 264 K (51%; +264 K), or 135 K (26%; +84 K) with graphite, against 66 K. Those figures count as 650 °C the 2 that didn't grow below that, and the 7 that didn't decompose (1 with graphite).", "Against the tabulated enthalpies of 26 whole reactions of 12 precursors (halides, carbonyls and RuO₄), for each molecule of precursor, the mean absolute error was 1.57 eV (47% of the mean size) in rev-vdW-DF2, 1.59 (47%) in r²SCAN+rVV10, 1.94 (57%) in optB88-vdW and 1.76 (52%) in RPBE. Every one was too far uphill in every method, so the methods' spread doesn't show this error. VASP repeated three of them in all but RPBE, and was a further 0.05 to 0.36 eV uphill (2% to 13% of the error). In rev-vdW-DF2, 93 differences between them of over 0.3 eV (5.1 on average) were 15% off, and 95% had the right sign. So rev-vdW-DF2 missed our pass mark (0.5 eV and 15%). For 3 that burn two precursors' ligands, the mean absolute error was 5.53 eV (8.9% of the mean size) in rev-vdW-DF2, 4.46 (7.1%) in r²SCAN+rVV10, 5.67 (9.1%) in optB88-vdW and 4.88 (7.8%) in RPBE. So rev-vdW-DF2 missed our pass mark (the same).", "Against 15 barriers of small molecules on Ru, Rh, Ir and NiAl, derived from measurements (three are those of functionals that match molecular beams, one of them RPBE), the mean absolute error was 0.41 eV (46% of the mean size) in rev-vdW-DF2, 0.50 (55%) in r²SCAN+rVV10, 0.35 (39%) in optB88-vdW and 0.16 (18%) in RPBE. On average rev-vdW-DF2 put the 7 from the gas 0.56 eV (77%) too low, the 5 splittings on the surface 0.29 eV (31%) too low and the 3 recombinations 0.28 eV (22%) too high. In rev-vdW-DF2, 29 differences between them of over 0.2 eV (0.87 on average) were 58% off, and 86% had the right sign. So rev-vdW-DF2 missed our pass mark (0.2 eV and 25%, with differences under 50% off and 85% right in sign). RPBE met it. Trends between faces are barely tested. No measured case had a halogen, a precursor or a large ligand, or was on Mo or a silicide.", "Against 9 binding energies of H, O and small molecules on Ru, Rh and Ir, derived from measurements, the mean absolute error was 0.33 eV (29% of the mean size) in rev-vdW-DF2, 0.49 (43%) in r²SCAN+rVV10, 0.33 (29%) in optB88-vdW and 0.29 (25%) in RPBE. In rev-vdW-DF2, all of them were too strong. RPBE's error is mostly that of NH₃ and two alkanes, which it binds too weakly or not at all. In rev-vdW-DF2, 7 differences between them of over 0.2 eV (0.61 on average) were 25% off, and 100% had the right sign. So rev-vdW-DF2 missed our pass mark (0.2 eV and 25%, with differences under 50% off and 85% right in sign). Trends between faces are barely tested. No measured case had a halogen, a precursor or a large ligand, or was on Mo or a compound."], "this_network": {"fragments": 63, "steps": {"with a saddle": 62, "with no saddle on their lowest proposed path": 7, "with an estimated top": 6, "dropped, since a fragment of theirs falls apart by itself": 2}, "layers": 11}, "how_steps_are_given": "Each functional's list is the reaction energy and the barrier (electronic, in eV), and log10 of the rate constant per second at 200, 300 and 400 °C. All are for the bare face, and count from reactants that lie apart, so crowding changes them. A rate is the constant times each reactant's coverage, and a landing's is for one site at its dose's pressure. The bonds and the prefactor are rev-vdW-DF2's, and the prefactor goes with the electronic barrier at 300 °C. The lists of fastest steps rank only scissions, chosen transfers and desorption, and not additions or most other reverse steps, which may be faster.", "cycle": {"simulation": "rev-vdW-DF2's at 400 °C", "outcome": "no growth of MoSi2", "route": "A closed route for one unit of film, which doesn't run at any useful rate. It's pieced together from the commonest steps in any of that simulation's cycles, with a preference for taking up a co-reactant and for ordinary by-products.", "net": {"reaction": "Mo(PF3)6(g) + 2 SiCl4(g) + 4 H2(g) → MoSi2(s) + 6 PF3(g) + 8 HCl(g)", "electronic energy, and free energy at 200, 300 and 400 °C with each gas at 1 bar, in eV": {"rev-vdW-DF2": [7.56, 1.57, 0.4, -0.74], "r²SCAN+rVV10": [9.17, 3.18, 2.02, 0.88], "optB88-vdW": [8.3, 2.31, 1.14, 0.0], "RPBE": [5.95, -0.04, -1.2, -2.35]}, "agreement": "The functionals disagree on the sign at 300 °C, where they differ by up to 3.22 eV, or 271% of its mean size.", "by_other_methods": {"about": "Enthalpy at 298 K, partly from measurement. The gases and the solid's free atoms are in each method, in Gaussians, with rev-vdW-DF2's vibrations. The atoms condense by their elements' measured enthalpies of sublimation (CRC Handbook, 2000), and a compound forms from its elements in rev-vdW-DF2. It has no spin–orbit coupling, whose lowering of a heavy atom would put deposition further downhill. No rate or simulation uses it. Against the tabulated enthalpies of 12 reductions of gaseous halides and oxides by H₂, the mean absolute error was 0.46 eV (20% of the mean size) in ωB97M-V, 0.55 (23%) in ωB97M(2) and 0.35 (15%) in CCSD(T). So ωB97M-V missed our pass mark (0.5 eV and 15%). On the 26 reactions by which the slabs' methods were checked, the mean absolute error was 0.72 eV (21% of the mean size) in ωB97M-V, 0.85 (25%) in ωB97M(2) and 0.32 (9.4%) in CCSD(T). On the 3 that burn ligands, the mean absolute error was 1.68 eV (2.7% of the mean size) in ωB97M-V, 1.68 (2.7%) in ωB97M(2) and 0.32 (2.1%) in CCSD(T) (on the 1 that gave a value). No scored case had Rh or Ir.", "enthalpy_at_25_°C_eV": {"ωB97M-V": 6.92, "ωB97M(2)": 7.49}}}, "doses": [{"dose": "Mo(PF3)6", "sum": "5/21 MoSi2(s) + Mo(PF3)6(g) → 1/21 Mo5Si3(s) + 1/3 Mo3Si(s) + 6 PF3(g)", "steps": [{"step": "Mo(PF3)6(g) → Mo(PF3)6*", "rev-vdW-DF2": [-0.57, 0.0, 3.5, 3.4, 2.9], "r²SCAN+rVV10": [-0.77, 0.0, 3.5, 3.5, 3.4], "optB88-vdW": [-0.79, 0.0, 3.5, 3.5, 3.4], "RPBE": [0.43, 0.43, -6.4, -5.4, -4.6]}, {"step": "Mo(PF3)6* → Mo(PF3)5* + PF3*", "note": "Its top isn't a converged saddle, but is held where a learned potential's was.", "rev-vdW-DF2": [-1.54, 1.24, 0.4, 2.6, 4.2], "r²SCAN+rVV10": [-1.57, 1.41, -1.4, 1.1, 2.9], "optB88-vdW": [-1.5, 1.15, 1.3, 3.4, 4.9], "RPBE": [-0.16, 1.6, -3.4, -0.5, 1.5], "log10_prefactor": 13.5}, {"step": "Mo(PF3)5* → Mo(PF3)4* + PF3*", "note": "Its top isn't a converged saddle, but is held where a learned potential's was.", "rev-vdW-DF2": [-2.15, 0.1, 11.7, 11.8, 11.9], "r²SCAN+rVV10": [-2.23, 0.22, 10.3, 10.7, 10.9], "optB88-vdW": [-1.95, 0.16, 11.0, 11.3, 11.4], "RPBE": [-1.95, 0.47, 7.7, 8.5, 9.1], "log10_prefactor": 12.6}, {"step": "Mo(PF3)4* → Mo(PF3)3* + PF3*", "note": "Its lowest proposed path had no saddle. Any further barrier is the height of a pose on that path over the lowest one.", "rev-vdW-DF2": [-1.22, 0.32, 10.5, 11.2, 11.6], "r²SCAN+rVV10": [-1.09, 0.37, 10.0, 10.7, 11.2], "optB88-vdW": [-1.18, 0.33, 10.4, 11.0, 11.5], "RPBE": [-1.37, 0.43, 9.2, 10.1, 10.7], "log10_prefactor": 13.9}, {"step": "Mo(PF3)3* → Mo(PF3)2* + PF3*", "note": "Its lowest proposed path only rose, with no saddle, so the barrier is a lower bound for that path.", "rev-vdW-DF2": [0.14, 0.14, 11.5, 11.7, 11.8], "r²SCAN+rVV10": [0.24, 0.24, 10.9, 11.5, 11.7], "optB88-vdW": [0.12, 0.13, 11.3, 11.5, 11.7], "RPBE": [-0.04, 0.03, 12.4, 12.5, 12.5], "log10_prefactor": 13.0}, {"step": "Mo(PF3)2* → Mo(PF3)* + PF3*", "note": "Its lowest proposed path had no saddle. Any further barrier is the height of a pose on that path over the lowest one.", "rev-vdW-DF2": [-0.29, 0.13, 11.9, 12.2, 12.4], "r²SCAN+rVV10": [-0.28, 0.15, 11.7, 12.0, 12.3], "optB88-vdW": [-0.21, 0.17, 11.5, 11.9, 12.2], "RPBE": [-0.21, 0.08, 12.4, 12.7, 12.8], "log10_prefactor": 13.3}, {"step": "Mo(PF3)* → Mo* + PF3*", "rev-vdW-DF2": [0.06, 0.19, 10.5, 10.9, 11.1], "r²SCAN+rVV10": [0.13, 0.18, 10.6, 11.0, 11.2], "optB88-vdW": [0.05, 0.18, 10.6, 10.9, 11.2], "RPBE": [-0.02, 0.07, 11.8, 11.9, 12.0], "bonds_at_the_saddle": "Mo–F 3.83 Å", "log10_prefactor": 12.5}, {"step": "PF3* → PF3(g)", "times": "6", "rev-vdW-DF2": [1.75, 1.75, -1.3, 1.8, 3.9], "r²SCAN+rVV10": [2.0, 2.0, -3.9, -0.4, 2.1], "optB88-vdW": [1.74, 1.74, -1.1, 1.9, 4.0], "RPBE": [1.16, 1.16, 5.1, 7.0, 8.4], "log10_prefactor": 17.2}, {"step": "Mo* → Mo(s)", "reaction_energy_eV": {"rev-vdW-DF2": -1.89, "r²SCAN+rVV10": -2.04, "optB88-vdW": -1.8, "RPBE": -1.8}}, {"step": "5/7 MoSi2(s) → 1/7 Mo5Si3(s) + Si*", "times": "1/3", "reaction_energy_eV": {"rev-vdW-DF2": 0.23, "r²SCAN+rVV10": 0.28, "optB88-vdW": 0.11, "RPBE": 0.3}}, {"step": "3 Mo(s) + Si* → Mo3Si(s)", "times": "1/3", "reaction_energy_eV": {"rev-vdW-DF2": -0.9, "r²SCAN+rVV10": -1.05, "optB88-vdW": -0.75, "RPBE": -0.99}}]}, {"dose": "SiCl4", "sum": "1/21 Mo5Si3(s) + 1/3 Mo3Si(s) + 2 SiCl4(g) → 26/21 MoSi2(s) + 8 Cl*", "steps": [{"step": "SiCl4(g) → SiCl4*", "times": "2", "rev-vdW-DF2": [-1.82, 0.0, 4.8, 4.8, 4.7], "r²SCAN+rVV10": [-1.62, 0.0, 4.8, 4.8, 4.7], "optB88-vdW": [-1.85, 0.0, 4.8, 4.8, 4.7], "RPBE": [-0.37, 0.0, 4.8, 4.8, 4.6]}, {"step": "SiCl4* → SiCl3* + Cl*", "times": "2", "rev-vdW-DF2": [-0.46, 0.29, 9.4, 9.9, 10.3], "r²SCAN+rVV10": [-0.47, 0.25, 9.8, 10.3, 10.6], "optB88-vdW": [-0.45, 0.28, 9.5, 10.0, 10.4], "RPBE": [-0.51, 0.25, 9.8, 10.3, 10.6], "bonds_at_the_saddle": "Si–Cl 4.05 Å", "log10_prefactor": 12.5}, {"step": "SiCl3* → SiCl2* + Cl*", "times": "2", "rev-vdW-DF2": [-0.19, 0.05, 12.5, 12.6, 12.7], "r²SCAN+rVV10": [-0.36, 0.0, 13.0, 13.0, 13.0], "optB88-vdW": [-0.2, 0.01, 12.9, 12.9, 13.0], "RPBE": [-0.32, 0.0, 13.0, 13.1, 13.1], "bonds_at_the_saddle": "Si–Cl 2.83 Å", "log10_prefactor": 13.0}, {"step": "SiCl2* → SiCl* + Cl*", "times": "2", "rev-vdW-DF2": [-0.3, 0.13, 11.4, 11.7, 11.8], "r²SCAN+rVV10": [-0.27, 0.17, 11.0, 11.3, 11.5], "optB88-vdW": [-0.32, 0.12, 11.5, 11.7, 11.9], "RPBE": [-0.35, 0.15, 11.2, 11.5, 11.7], "bonds_at_the_saddle": "Cl–Si 2.73 Å", "log10_prefactor": 12.8}, {"step": "SiCl* → Cl* + Si*", "times": "2", "rev-vdW-DF2": [-0.42, 0.04, 11.9, 12.0, 12.0], "r²SCAN+rVV10": [-0.35, 0.18, 10.4, 10.7, 11.0], "optB88-vdW": [-0.45, 0.02, 12.1, 12.1, 12.2], "RPBE": [-0.19, 0.29, 9.3, 9.8, 10.2], "bonds_at_the_saddle": "Si–Cl 2.66 Å", "log10_prefactor": 12.3}, {"step": "1/7 Mo5Si3(s) + Si* → 5/7 MoSi2(s)", "times": "1/3", "reaction_energy_eV": {"rev-vdW-DF2": -0.23, "r²SCAN+rVV10": -0.28, "optB88-vdW": -0.11, "RPBE": -0.3}}, {"step": "1/5 Mo3Si(s) + Si* → 3/5 MoSi2(s)", "times": "5/3", "reaction_energy_eV": {"rev-vdW-DF2": -0.26, "r²SCAN+rVV10": -0.3, "optB88-vdW": -0.15, "RPBE": -0.34}}]}, {"dose": "H2", "sum": "4 H2(g) + 8 Cl* → 8 HCl(g)", "steps": [{"step": "H2(g) → H2*", "times": "4", "rev-vdW-DF2": [-0.61, 0.0, 5.8, 5.7, 5.7], "r²SCAN+rVV10": [-0.69, 0.0, 5.8, 5.7, 5.7], "optB88-vdW": [-0.55, 0.0, 5.8, 5.7, 5.7], "RPBE": [-0.38, 0.0, 5.8, 5.7, 5.7]}, {"step": "H2* → 2 H*", "times": "4", "rev-vdW-DF2": [0.14, 0.29, 10.7, 11.1, 11.4], "r²SCAN+rVV10": [0.21, 0.31, 10.4, 10.9, 11.2], "optB88-vdW": [0.1, 0.32, 10.4, 10.8, 11.2], "RPBE": [0.2, 0.31, 10.5, 10.9, 11.2], "bonds_at_the_saddle": "H–H 1.38 Å", "log10_prefactor": 13.6}, {"step": "Cl* + H* → HCl*", "times": "8", "rev-vdW-DF2": [1.17, 1.21, 0.2, 2.5, 4.1], "r²SCAN+rVV10": [1.17, 1.2, 0.2, 2.5, 4.1], "optB88-vdW": [1.23, 1.27, -0.5, 1.9, 3.6], "RPBE": [1.1, 1.12, 1.0, 3.2, 4.7], "bonds_at_the_saddle": "Cl–H 1.34 Å", "log10_prefactor": 13.1}, {"step": "HCl* → HCl(g)", "times": "8", "rev-vdW-DF2": [0.51, 0.51, 9.6, 10.4, 10.9], "r²SCAN+rVV10": [0.55, 0.55, 9.1, 10.0, 10.6], "optB88-vdW": [0.51, 0.51, 9.5, 10.3, 10.9], "RPBE": [0.04, 0.04, 13.0, 13.1, 13.1], "log10_prefactor": 14.9}]}]}, "competing_reactions": {"fastest_steps_of_each_reactant_and_ligand": {"Mo(PF3)6*": [{"step": "Mo(PF3)6* → Mo(PF3)6(g)", "rev-vdW-DF2": [0.57, 0.57, 12.3, 13.1, 13.1], "r²SCAN+rVV10": [0.77, 0.77, 10.1, 11.3, 12.2], "optB88-vdW": [0.79, 0.79, 9.9, 11.1, 12.0], "RPBE": [-0.43, 0.0, 13.0, 13.1, 13.1], "log10_prefactor": 18.1}, {"step": "Mo(PF3)6* → Mo(PF3)5* + PF3*", "values": "as above"}], "SiCl4*": [{"step": "SiCl4* → SiCl3* + Cl*", "values": "as above"}, {"step": "SiCl4* → SiCl4(g)", "rev-vdW-DF2": [1.82, 1.82, -3.1, 0.2, 2.4], "r²SCAN+rVV10": [1.62, 1.62, -0.9, 1.9, 3.9], "optB88-vdW": [1.85, 1.85, -3.3, -0.1, 2.2], "RPBE": [0.37, 0.37, 12.5, 13.0, 13.1], "log10_prefactor": 16.2}], "H2*": [{"step": "H2* → 2 H*", "values": "as above"}, {"step": "H2* → H2(g)", "rev-vdW-DF2": [0.61, 0.61, 8.6, 9.6, 10.3], "r²SCAN+rVV10": [0.69, 0.69, 7.7, 8.9, 9.7], "optB88-vdW": [0.55, 0.55, 9.3, 10.1, 10.7], "RPBE": [0.38, 0.38, 11.1, 11.6, 12.0], "log10_prefactor": 15.0}], "PF3*": [{"step": "PF3* → PF2* + F*", "rev-vdW-DF2": [0.25, 0.76, 4.6, 6.0, 6.9], "r²SCAN+rVV10": [0.36, 0.87, 3.4, 5.0, 6.1], "optB88-vdW": [0.22, 0.76, 4.6, 6.0, 6.9], "RPBE": [0.31, 0.87, 3.5, 5.0, 6.2], "bonds_at_the_saddle": "P–F 2.05 Å", "log10_prefactor": 12.7}, {"step": "PF3* → PF3(g)", "values": "as above"}]}, "the_precursor_alone": {"about": "One dose and purge of the precursor on the clean face at 400 °C, in rev-vdW-DF2's simulation.", "gases_given_off_less_taken_up_per_nm2": {}, "left_on_each_nm2": {"Si*": 1.1}}, "by_thermodynamics": {"about": "Each reactant's most favourable overall reaction by itself or with the film, whatever its rate, among the calculated solids and this network's gases, by rev-vdW-DF2's free energy at 300 °C.", "Mo(PF3)6": {"reaction": "9/4 MoSi2(s) + Mo(PF3)6(g) → 11/4 MoP2(s) + 1/2 MoP(s) + 9/2 SiF4(g)", "electronic energy, and free energy at 200, 300 and 400 °C with each gas at 1 bar, in eV": {"rev-vdW-DF2": [-14.17, -16.69, -17.16, -17.63], "r²SCAN+rVV10": [-14.27, -16.79, -17.26, -17.73], "optB88-vdW": [-14.75, -17.27, -17.74, -18.21], "RPBE": [-13.53, -16.05, -16.52, -16.99]}, "agreement": "The functionals agree on the sign at 300 °C, where they differ by up to 1.22 eV, or 7% of its mean size."}, "SiCl4": "none", "H2": "none"}, "decomposition_in_the_gas": {"method": "Single points in Gaussian bases in our DFT code, on PBE0-D3(BJ) structures, for the single steps that a search with the learned potential OrbMol-v2 found likeliest. Saddles have transition-state theory's rates, and bonds that break without one a ceiling, from rejoining at every collision. The rates are for 10 Pa of the vapour in 100 Pa of N2, and are forward ones alone, so less is lost where the products rejoin. Surfaces, chains and routes of several steps aren't counted, and can be far faster. Against 5 measured rates of silanes' and aluminium alkyls' eliminations at high pressure, the rates were off by a mean factor of 18.1 in ωB97M-V, 19.8 in PBE0-D3(BJ) and 86.0 in r²SCAN-D4. As free-energy barriers, in ωB97M-V, 8 differences between them of over 0.2 eV (0.68 on average) were 29% off, and 100% had the right sign. So ωB97M-V missed our pass mark (tenfold, with differences under 50% off and 85% right in sign). No transition metal's rate was checked, nor the slowing at low pressure. These rates aren't in the simulation.", "Mo(PF3)6": {"fastest_at_400_°C": "Mo(PF3)6 → Mo(PF3)5 + PF3", "log10 of a ceiling on the calculated channels' forward rate per second at 200, 300 and 400 °C": {"ωB97M-V": [0.9, 4.5, 6.5], "PBE0-D3(BJ)": [0.1, 3.7, 6.2], "r²SCAN-D4": [0.7, 4.3, 6.5], "ωB97M(2)": [-0.1, 3.6, 6.1]}}, "SiCl4": {"fastest_at_400_°C": "SiCl4 → SiCl3 + Cl", "log10 of a ceiling on the calculated channels' forward rate per second at 200, 300 and 400 °C": {"ωB97M-V": [-33.7, -25.2, -19.3], "PBE0-D3(BJ)": [-31.8, -23.6, -18.0], "r²SCAN-D4": [-31.6, -23.5, -17.9], "ωB97M(2)": [-33.3, -24.9, -19.1], "CCSD(T)": [-32.7, -24.4, -18.6]}}, "H2": {"fastest_at_400_°C": "H2 → 2 H", "log10 of a ceiling on the calculated channels' forward rate per second at 200, 300 and 400 °C": {"ωB97M-V": [-39.8, -31.6, -25.8], "PBE0-D3(BJ)": [-38.0, -30.1, -24.5], "r²SCAN-D4": [-39.4, -31.3, -25.6], "ωB97M(2)": [-39.8, -31.6, -25.8], "CCSD(T)": [-40.2, -31.9, -26.1]}}}}, "simulated_growth": {"about": "Simulated every 25 °C. Growth is the metal's atoms a nm² in the last cycle, and counts from 0.15. It's unlimited, as in chemical vapour deposition, if it's over 30 or if a dose of the precursor by itself still deposits over a quarter as much after 200 to 1,900 s of it, on the shared steps, which lack any traps or routes that this cycle's add. That deposit may then still be changing, by tenfold or more. What one reactant deposits otherwise is named at about that share, and etching is a net loss of the metal. Such rates assume an endless supply of gas. Self-limited growth needn't be saturated, since the cycle may clear the residues that stop a reactant by itself. A window is where growth is self-limited, the metal's share of the deposit is within 9 at.% of the film's, the precursor doesn't go on depositing with its residues, and no foreign solid is named. One is named only if it's favoured at the end of every dose (in unlimited growth, of the precursor's), among the elements and the incomplete set of compounds, nearly all binary, that were calculated. The face also has to hold over one atom a nm² of each of its foreign elements, even if only in whole ligands, so a solid may be favoured within a window too. Of several, the one that gains most for each of its atoms is named, though another may be more stable. All four functionals put every checked deposition from a halide, a carbonyl or RuO4 too far uphill, by about half of its enthalpy's mean size, so a lack of growth, or etching, may be false even where they agree.", "doubt": "Up to 400 °C the film is etched as MoCl4 in only some functionals (400 °C in RPBE), so that may be their error.", "rev-vdW-DF2": {"outcomes": {"50 to 475 °C": "no growth of MoSi2", "500 to 525 °C": "etching", "550 to 650 °C": "etching; a dose converts or removes nearly all of the main solid within reach, so the amounts may depend on that assumed depth"}, "°C": [100, 150, 200, 250, 300, 350, 400], "Mo in a cycle": [0, 0, 0, 0, 0, 0, 0], "Si in a cycle": [0, 0, 0, 0, 0, 0, 0], "Mo from the precursor alone": [0, 0, 0, 0, 0, 0, 0], "at_400_°C_where_the_cycles_give_no_growth": {"left_on_each_nm2": {}, "most_limiting_step": "Mo(PF3)6* → Mo(PF3)5* + PF3*, in the dose and purge of Mo(PF3)6. Its barrier on the bare face is 1.24 eV. Made ten times faster both ways, it raises the growth a few cycles later from 2.6e-05 to 0.00026, the most of 20 tried that pile up no residue. Over the last 20 of 200 more cycles the mean growth is 0.00022 with that haste, and 2.5e-05 without."}}, "r²SCAN+rVV10": {"outcomes": {"50 to 575 °C": "no growth of MoSi2", "600 °C": "etching", "625 to 650 °C": "etching; a dose converts or removes nearly all of the main solid within reach, so the amounts may depend on that assumed depth"}, "°C": [100, 150, 200, 250, 300, 350, 400], "Mo in a cycle": [0, 0, 0, 0, 0, 0, 0], "Si in a cycle": [0, 0, 0, 0, 0, 0, 0], "Mo from the precursor alone": [0, 0, 0, 0, 0, 0, 0], "at_400_°C_where_the_cycles_give_no_growth": {"left_on_each_nm2": {"Si*": 2.7}, "most_limiting_step": "Mo(PF3)6* → Mo(PF3)5* + PF3*, in the dose and purge of Mo(PF3)6. Its barrier on the bare face is 1.41 eV. Made ten times faster both ways, it raises the growth a few cycles later from 4.7e-05 to 0.00046, the most of 23 tried that pile up no residue. Over the last 20 of 200 more cycles the mean growth is 0.00036 with that haste, and 4.6e-05 without."}}, "optB88-vdW": {"outcomes": {"50 to 450 °C": "no growth of MoSi2", "475 °C": "etching", "500 to 650 °C": "etching; a dose converts or removes nearly all of the main solid within reach, so the amounts may depend on that assumed depth"}, "°C": [100, 150, 200, 250, 300, 350, 400], "Mo in a cycle": [0, 0, 0, 0, 0, 0, 0], "Si in a cycle": [0, 0, 0, 0, 0, 0, 0], "Mo from the precursor alone": [0, 0, 0, 0, 0, 0, 0], "at_400_°C_where_the_cycles_give_no_growth": {"left_on_each_nm2": {"P*": 0.9, "Cl*": 0.24}, "most_limiting_step": "The face is still slowly filling with P, of which the doses remove less than they bring."}}, "RPBE": {"outcomes": {"50 to 375 °C": "no growth of MoSi2", "400 °C": "etching", "425 to 650 °C": "etching; a dose converts or removes nearly all of the main solid within reach, so the amounts may depend on that assumed depth"}, "°C": [100, 150, 200, 250, 300, 350, 400], "Mo in a cycle": [0, 0, 0, 0, 0, 0, -0.61], "Si in a cycle": [-0.1, -0.089, 0, 0, 0, 0, -1.2], "Mo from the precursor alone": [0, 0, 0, 0, 0, 0, 0], "where_the_film_loses_almost_only_Si,_which_can't_last": "50 to 175 °C", "at_375_°C_where_the_cycles_give_no_growth": {"left_on_each_nm2": {}}}, "rev-vdW-DF2, if every adsorbate crowds every other": {"50 to 500 °C": "no growth of MoSi2", "525 °C": "etching", "550 to 650 °C": "etching; a dose converts or removes nearly all of the main solid within reach, so the amounts may depend on that assumed depth"}, "rev-vdW-DF2, if a metal atom can join or leave the film with one halogen, as at a kink": {"50 to 450 °C": "no growth of MoSi2", "475 to 500 °C": "etching", "525 to 650 °C": "etching; a dose converts or removes nearly all of the main solid within reach, so the amounts may depend on that assumed depth"}}, "one_simulated_cycle": {"about": "Cycle 100 of rev-vdW-DF2's simulation at 400 °C, on each nm². Only the largest amounts are given.", "doses": [{"dose": "Mo(PF3)6", "gases_given_off_less_taken_up": {}, "left_after_its_purge": {}, "change_in_solids": {}}, {"dose": "SiCl4", "gases_given_off_less_taken_up": {"SiCl4(g)": -2.3, "SiCl2(g)": 2.3}, "left_after_its_purge": {"Cl*": 4.3, "MoCl4*": 0.073}, "change_in_solids": {"Mo3Si(s)": -0.071, "Mo5Si3(s)": 0.028}}, {"dose": "H2", "gases_given_off_less_taken_up": {"HCl(g)": 4.5, "H2(g)": -2.3}, "left_after_its_purge": {}, "change_in_solids": {"Mo3Si(s)": 0.071, "Mo5Si3(s)": -0.028}}]}, "simulated_window_up_to_400_°C": {"rev-vdW-DF2": "none", "r²SCAN+rVV10": "none", "optB88-vdW": "none", "RPBE": "none", "agreement": "No functional has one.", "rev-vdW-DF2, if every adsorbate crowds every other": "none", "rev-vdW-DF2, if a metal atom can join or leave the film with one halogen, as at a kink": "none"}}